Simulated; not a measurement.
{"formula": "FrNH2", "space_group": "P2_1/m", "property": "relaxed structure and formation energy", "method": {"name": "r²SCAN", "program": "dft", "known_error": "On layered and molecular crystals in our tests, it missed measured formation enthalpies by 0.09 eV per atom on average, and without dispersion forces made volumes 4% too large."}, "notes": ["A learned potential took the relaxation's first steps, and DFT finished it. No distortion of lower symmetry was looked for, except any that an order of spins or orbitals brings, so the crystal may be unstable against one.", "The values with spin–orbit coupling rest on a further run, with no atom moved. All the others leave it out.", "The hull is built from a list of measured and predicted phases of these elements, in the same method. Most of those were relaxed by a learned potential and then loosely by DFT, which in a few left the potential's cell as it was.", "The formation energy leaves out zero-point energy, which matters with so much hydrogen, and in our tests those of compounds rich in N–H bonds lay 0.06 to 0.19 eV per atom below their measured enthalpies.", "The formation energy is relative to bcc Fr (a calculated form, as the solid has never been made), N₂ molecules and H₂ molecules.", "Nearly all the compounds of Fr from which the hull is built are copies of like elements' compounds, so a missing competing phase is likelier than usual.", "Francium has no stable isotope, so this crystal is radioactive.", "The gap in r²SCAN is typically 20 to 30% too narrow, by our tests."], "values": {"formation_energy_eV_per_atom": -0.364, "energy_above_hull_meV_per_atom": 0, "band_gap_eV": 1.94, "gap_is_direct": true, "least_direct_gap_eV": 1.94, "density_g_per_cm3": 5.17, "volume_Å3_per_atom": 19.19, "magnetic_order": "none", "formation_energy_with_spin_orbit_eV_per_atom": -0.366, "band_gap_with_spin_orbit_eV": 1.93, "least_direct_gap_with_spin_orbit_eV": 1.93, "dimensions_of_bonding": 1, "is_polar": false, "nearest_neighbours_Å": {"N–H": 1.02, "Fr–N": 3.2}, "neighbours": {"Fr": "6 N at 3.20 to 3.72 Å [FrN₆ octahedron, uneven bonds, angles 67 to 100°]", "N": "2 H at 1.02 Å (101° apart) and 6 Fr at 3.20 to 3.72 Å", "H": "1 N at 1.02 Å"}, "lowest_mixture_of_other_formulas": [{"formula": "Fr(NH3)NH2", "space_group": "Pnma", "share_of_atoms": 0.8, "formation_energy_eV_per_atom": -0.368, "structure_is_by_analogy": true}, {"formula": "Fr", "share_of_atoms": 0.125}, {"formula": "FrN2", "space_group": "Cmcm", "share_of_atoms": 0.075, "formation_energy_eV_per_atom": -0.155, "structure_is_by_analogy": true}], "energy_above_that_mixture_meV_per_atom": -58}, "structure": {"cell": {"a": 5.276, "b": 4.35, "c": 6.84, "beta": 101.99}, "sites": [["Fr", "2e", 0.1828, 0.25, 0.2924], ["N", "2e", 0.2721, 0.25, 0.7785], ["H", "4f", 0.358, 0.0682, 0.8621]], "relaxed_in": "r²SCAN", "before_relaxation": {"source": "a guess, made by putting other elements into another crystal's structure, with its cell estimated from like compounds, by learned potentials and a fit to DFT's volumes", "space_group": "P2_1/m", "cell": {"a": 5.18, "b": 4.246, "c": 6.817, "beta": 99.35}, "sites": [["Fr", "2e", 0.2077, 0.25, 0.3079], ["N", "2e", 0.2818, 0.25, 0.7815], ["H", "4f", 0.3292, 0.0609, 0.8773]]}}, "notes_on_the_results": {"notes": ["The strongest bonds, judged by their lengths, form chains, and the shortest contact between those is H–H at 2.23 Å. Between atoms other than H it is Fr–N at 3.64 Å.", "Another structure of this formula, one built by analogy with a form of NaNH₂, in space group Fddd, lies 12 meV per atom above the crystal.", "The relaxed crystal is itself among the listed phases, one built by analogy with a form of RbNH₂.", "No moments survive from a start with parallel spins.", "The band gap is direct, at Γ."]}, "run_times": {"relaxation_and_ground_state": ["The learned potential PET-MAD, first guess at the structure, which DFT may not use (8 atoms): 12 s on 4 vCPUs (AMD EPYC).", "r²SCAN single point, 3 runs (8 atoms): from 4 s (48 k-points) to 17 s (60 k-points, spin-polarised) on 4 vCPUs (Intel Xeon), summing to 32 s.", "r²SCAN relaxation (8 atoms, 60 k-points, 11 steps): 54 s on 4 vCPUs (Intel Xeon).", "r²SCAN single point with band energies, 2 runs (8 atoms, 60 k-points): 5 s (bands at 5 k-points) and 14 s (bands at 126 k-points) on 4 vCPUs (Intel Xeon).", "r²SCAN+SOC single point with band energies (8 atoms, 48 k-points, bands at 11 k-points): 26 s on 4 vCPUs (Intel Xeon).", "Together these used 9.5 vCPU-minutes."]}}